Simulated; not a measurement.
{"formula": "LiAlMo2O8", "space_group": "P-1", "property": "band gap", "method": {"name": "HSE06, without phonons or spin–orbit coupling, but for the values that name the coupling", "program": "dft"}, "notes": ["HSE06's band edges were sought on its k-mesh, at points where the ground state's bands lie at or near their edges, and where its own levels pointed to a narrower gap. So a place that symmetry doesn't fix is usually taken from those bands, and is only rough.", "Coordinates of k are in the reciprocal axes of the conventional cell."], "values": {"band_gap_eV": 5.15, "gap_type": "indirect", "valence_top_at": "near k = (0.33, −0.52, 0.41)", "conduction_bottom_at": "near k = (0.38, 0.22, 0)", "least_direct_gap_eV": 5.23, "least_direct_gap_at": "near k = (0.37, 0.22, 0.12)", "band_gap_with_spin_orbit_eV": 5.15}, "structure": {"cell": {"a": 6.626, "b": 7.024, "c": 7.184, "alpha": 90.93, "beta": 110.7, "gamma": 105.29}, "sites": [["Li", "2i", 0.2311, 0.0535, 0.2438], ["Al", "2i", 0.4089, 0.5995, 0.8243], ["Mo", "2i", 0.1776, 0.5322, 0.2855], ["Mo", "2i", 0.3328, 0.0771, 0.7893], ["O", "2i", 0.0912, 0.9854, 0.8361], ["O", "2i", 0.1202, 0.5536, 0.8433], ["O", "2i", 0.2514, 0.5396, 0.5477], ["O", "2i", 0.2498, 0.0762, 0.5356], ["O", "2i", 0.281, 0.774, 0.24], ["O", "2i", 0.3136, 0.3681, 0.2207], ["O", "2i", 0.4241, 0.3467, 0.8905], ["O", "2i", 0.4752, 0.8762, 0.8458]], "relaxed_in": "r²SCAN", "starting_structure": "a measured one from the Crystallography Open Database"}, "ground_state": {"method": "r²SCAN", "program": "dft", "energy_above_hull_meV_per_atom": 0, "band_gap_eV": 4.06, "magnetic_order": "none"}, "notes_on_the_results": {"notes": ["Spin–orbit coupling doesn't change the gap in r²SCAN on this structure, and so is taken not to change HSE06's."], "on_the_method": {"known_error": "In our tests on 35 oxides of early transition metals to which it gave over 4 eV, HSE06's gap was always wider than the measured one, mostly an edge of absorption, by 1.0 eV on average."}}, "run_times": {"this_property": ["HSE06 single point with band energies (24 atoms, 18 k-points, bands at 12 k-points): 33 s on 16 vCPUs (AMD EPYC).", "r²SCAN+SOC single point with band energies (24 atoms, 36 k-points, with a search for the band edges over many further k-points): 21 s on 16 vCPUs (AMD EPYC).", "Together these used 14 vCPU-minutes.", "Of these, the runs added for a study of the band edges with spin–orbit coupling (methods run: r²SCAN+SOC) used 5.6 vCPU-minutes.", "A calculation may also rest on runs that weren't added for it."]}}